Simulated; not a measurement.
{"fragment": "cyclo[CH(CH3)CH2CH2CH2CH2]", "formula": "C6H12", "face": "Ru(0001)", "about": "Part of a network of reactions for the thermal atomic layer deposition of Ru on itself. The slab was cut from the crystal at rev-vdW-DF2's lattice (a = 2.711, c = 4.276 Å), and is 6.4 Å thick, with its lowest 50% of atoms held. In rev-vdW-DF2's tests of this slab with Cl, CO and an adatom, a finer k-mesh than the energies' moved an energy of adsorption by up to 0.01 eV (0.5%), a wider cell (where the site was the same) by 0.01 eV (0.6%), and more held layers by 0.07 eV (3.3%), where the percentages are of those energies' mean size.", "method": "Plane-wave PAW DFT. rev-vdW-DF2 made the structures and vibrations, from starts that learned potentials proposed, and r²SCAN+rVV10, optB88-vdW and RPBE are single points on those structures. optB88-vdW is close kin to rev-vdW-DF2, so their agreement shows little, and RPBE has no dispersion, so it binds large fragments too weakly. A star marks what is adsorbed. Each fragment is alone in its cell on a clean face, where a film that grows is crowded and rough. Energies are electronic, with no zero-point energy unless they say so. The slab is Ru64, with its lowest 32 atoms held, in a cell of 1.02 nm² by 25 Å, with a dipole correction. Its k-mesh is 2×2 shifted for structures and 3×3 shifted for energies, which are extrapolated from a Gaussian smearing of 0.2 eV. Each energy had a search for lower electronic states. rev-vdW-DF2's also tested for a magnet, and the other methods have spin only where it found one. Free molecules and solids were relaxed in rev-vdW-DF2 too, in cells and meshes of their own, and each method has one cutoff for them and the slab. Atoms count as bonded within 1.22 times the sum of their covalent radii plus 0.1 Å, and hollows of different stacking aren't told apart. Wavenumbers are with the slab held still, so by the reduced mass the stretch of a bond to one of its atoms is too low, by up to about half where that atom is much the lighter.", "search": "The learned potential PET-MAD relaxed 112 starts, which were made by docking it at random sites. It then tried 96 changes to the lowest. Another learned potential relaxed 144 more starts. DFT relaxed 5 of the proposed structures.", "known_errors": ["Against 9 binding energies of H, O and small molecules on Ru, Rh and Ir, derived from measurements, the mean absolute error was 0.33 eV (29% of the mean size) in rev-vdW-DF2, 0.49 (43%) in r²SCAN+rVV10, 0.33 (29%) in optB88-vdW and 0.29 (25%) in RPBE. In rev-vdW-DF2, all of them were too strong. RPBE's error is mostly that of NH₃ and two alkanes, which it binds too weakly or not at all. In rev-vdW-DF2, 7 differences between them of over 0.2 eV (0.61 on average) were 25% off, and 100% had the right sign. So rev-vdW-DF2 missed our pass mark (0.2 eV and 25%, with differences under 50% off and 85% right in sign). Trends between faces are barely tested. No measured case had a halogen, a precursor or a large ligand, or was on Mo or a compound.", "A random 75 early fragments were searched again, about three times as hard and from another seed. In rev-vdW-DF2 that found a state over 0.1 eV lower (3% of a mean formation energy) in 6 of them, by at most 0.8 eV. The larger ones among them had had about 50 to 65 starts on PET-MAD, where later ones have 112."], "adsorption_energy_eV": {"reaction": "cyclo[CH(CH3)CH2CH2CH2CH2](g) → cyclo[CH(CH3)CH2CH2CH2CH2]*", "rev-vdW-DF2": -0.77, "r²SCAN+rVV10": -0.96, "optB88-vdW": -0.85, "RPBE": 0.39, "range": "1.35 eV, 182% of their mean size (0.19 eV without RPBE)", "signs": "differ, but only by RPBE's"}, "formation_energy_eV": {"reaction": "6 CH4(g) → cyclo[CH(CH3)CH2CH2CH2CH2]* + 6 H2(g)", "rev-vdW-DF2": 3.23, "r²SCAN+rVV10": 3.59, "optB88-vdW": 3.17, "RPBE": 5.24, "range": "2.07 eV, 54% of their mean size (0.42 eV without RPBE)", "signs": "agree"}, "desorption": {"about": "Whole, by detailed balance with an ideal gas, assuming that every collision sticks with no barrier, on 15 sites a nm². It may react sooner. The adsorbate's atoms vibrate harmonically on a rigid slab, with imaginary modes and those under 50 cm⁻¹ raised to that, which understates the entropy of what is loosely bound.", "°C": [200, 300, 400], "rev-vdW-DF2_zero_point_change_on_adsorbing_eV": -0.08, "free_energy_of_adsorption_at_10_Pa_eV": {"rev-vdW-DF2": [0.43, 0.68, 0.94], "r²SCAN+rVV10": [0.24, 0.49, 0.75], "optB88-vdW": [0.34, 0.6, 0.85]}, "log10_rate_constant_per_s": {"rev-vdW-DF2": [8.5, 9.9, 10.9], "r²SCAN+rVV10": [6.5, 8.2, 9.5], "optB88-vdW": [7.6, 9.2, 10.3], "range": [2.0, 1.7, 1.4]}, "unbound_at_this_structure_or_too_weakly_bound_for_a_rate_in": ["RPBE"]}, "in_rev-vdW-DF2": {"bonded": "no bond to the slab", "bonds_to_the_slab_Å": "none, and the nearest contact is 2.03 Å", "own_bonds_Å": {"C1–C5": 1.51, "C5–H6": 1.14, "C5–C7": 1.53, "C7–C10": 1.54, "C10–C13": 1.55, "C5–C16": 1.53, "C13–C16": 1.54}, "bader_charge_e": 0.01, "bader_charges_e": {"C1": 0.02, "C5": 0.06, "C7": 0.03, "C10": 0.02, "C13": 0.03, "C16": 0.03}, "work_function_eV": {"clean": 5.3, "with_it": 4.48}, "largest_move_of_a_slab_atom_Å": 0.02, "wavenumbers_cm-1": "38 53 57 97 97 105 156 197 234 299 430 516 613 695 779 825 874 886 893 899 962 972 1021 1075 1085 1140 1147 1163 1169 1209 1224 1240 1249 1272 1311 1357 1380 1391 1415 1428 1430 1436 2470 2648 2653 2910 2914 2917 2948 2950 2983 2984 2985 2997", "poses_and_their_eV_above_it_on_the_structures_mesh": [["no bond to the slab", 0.0], ["no bond to the slab", 0.04], ["no bond to the slab", 0.09]], "structure_Å": "C1 0.00 0.00 3.64; H2 -0.89 0.53 3.26; H3 -0.02 0.05 4.74; H4 0.89 0.54 3.29; C5 0.02 -1.44 3.18; H6 0.03 -1.42 2.04; C7 -1.18 -2.30 3.58; H8 -1.37 -2.17 4.66; H9 -2.11 -2.01 3.05; C10 -0.74 -3.74 3.28; H11 -1.11 -4.04 2.26; H12 -1.18 -4.48 3.96; C13 0.80 -3.73 3.29; H14 1.19 -4.02 2.27; H15 1.24 -4.47 3.97; C16 1.22 -2.28 3.60; H17 2.15 -1.98 3.10; H18 1.38 -2.15 4.69"}, "run_times": ["a search for a fragment's poses with the learned potential PET-MAD (82 atoms): 534 s on 16 vCPUs (AMD EPYC).", "relaxations with a learned potential, and not DFT (82 atoms): 17 s on one shared H100.", "rev-vdW-DF2 relaxation of a slab, 6 runs (64 to 82 atoms): 29 to 871 s each on 16 vCPUs (AMD EPYC, Intel Xeon).", "rev-vdW-DF2 single point on a slab, with a search for lower electronic states, 3 runs (64 to 82 atoms): 18 to 866 s each on 16 vCPUs (AMD EPYC, Intel Xeon).", "r²SCAN+rVV10 single point on a slab, with a search for lower electronic states, 2 runs (64 to 82 atoms): 115 to 186 s each on 16 vCPUs (AMD EPYC).", "optB88-vdW single point on a slab, with a search for lower electronic states, 2 runs (64 to 82 atoms): 35 to 50 s each on 16 vCPUs (AMD EPYC).", "RPBE single point on a slab, with a search for lower electronic states, 2 runs (64 to 82 atoms): 31 to 121 s each on 16 vCPUs (AMD EPYC, Intel Xeon).", "rev-vdW-DF2 force constants of an adsorbate by finite differences in the DFT code, 3 runs (82 atoms): 445 to 1,378 s each on 16 vCPUs (AMD EPYC, Intel Xeon)."]}